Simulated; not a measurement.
{"formula": "Ti3VPt12", "space_group": "P4/mmm", "property": "relaxed structure and formation energy", "method": {"name": "r²SCAN", "program": "our DFT code", "known_error": "On magnetic metals in our tests, it missed measured formation enthalpies by 0.08 eV per atom and volumes by 2% on average. Its competing phases and elements may have used any of our builds. Put on one zero, their energies agreed within 0.13 meV per atom in nine of ten, but about one magnetic run in fifty ended in another state."}, "notes": ["A learned potential took the relaxation's first steps, and DFT finished it. No distortion of lower symmetry was looked for, except any that an order of spins or orbitals brings, so the crystal may be unstable against one.", "The values with spin–orbit coupling rest on a further run, with no atom moved and the spins started along c. All the others leave it out. In our tests on six compounds, our DFT code and VASP differed by 0.01 eV per atom on average in the coupling's effect on the formation energy.", "The hull is built from a list of measured and predicted phases of these elements, in the same method. Most of those were relaxed by a learned potential and then loosely by DFT, which in a few left the potential's cell as it was.", "In our tests the cohesive energies of 22 transition metals missed by 0.4 eV per atom on average, and a compound carries its elements' errors in proportion.", "The states at the Fermi level are averaged over about 0.1 eV.", "A label such as Ti1 counts that element's sites, in the structure's order.", "The formation energy is relative to ω-Ti (lower in r²SCAN than its usual form), bcc V and fcc Pt.", "Our list of phases has no other structure of this formula, so none was compared.", "r²SCAN can give a metal moments that are too large, or that the real one lacks, and can choose the wrong order."], "caution": "Some of these results are doubtful; see the notes after them.", "structure": {"cell": {"a": 3.917, "c": 15.672}, "sites": [["Ti", "1a", 0, 0, 0], ["Ti", "2g", 0, 0, 0.2523], ["V", "1b", 0, 0, 0.5], ["Pt", "1c", 0.5, 0.5, 0], ["Pt", "1d", 0.5, 0.5, 0.5], ["Pt", "2h", 0.5, 0.5, 0.2494], ["Pt", "4i", 0, 0.5, 0.1246], ["Pt", "4i", 0, 0.5, 0.3739]], "relaxed_in": "r²SCAN", "before_relaxation": {"source": "a calculated one from the Alexandria database", "space_group": "P4/mmm", "cell": {"a": 3.937, "c": 15.803}, "sites": [["Ti", "1a", 0, 0, 0], ["Ti", "2g", 0, 0, 0.2518], ["V", "1b", 0, 0, 0.5], ["Pt", "1c", 0.5, 0.5, 0], ["Pt", "1d", 0.5, 0.5, 0.5], ["Pt", "2h", 0.5, 0.5, 0.2499], ["Pt", "4i", 0, 0.5, 0.1248], ["Pt", "4i", 0, 0.5, 0.3747]]}}, "values": {"formation_energy_eV_per_atom": -0.822, "energy_above_hull_meV_per_atom": 0, "cohesive_energy_eV_per_atom": 6.25, "band_gap_eV": 0.0, "states_at_fermi_level_per_eV_per_atom": 0.37, "unenhanced_sommerfeld_coefficient_mJ_per_K2_per_mol_of_atoms": 0.86, "density_g_per_cm3": 17.51, "volume_Å3_per_atom": 15.03, "magnetic_order": "ferromagnetic", "kind_of_order_is_decided_in_this_method": false, "net_moment_μB_per_formula_unit": 1.86, "formation_energy_with_spin_orbit_eV_per_atom": -0.802, "band_gap_with_spin_orbit_eV": 0.0, "states_at_fermi_level_with_spin_orbit_per_eV_per_atom": 0.36, "dimensions_of_bonding": 3, "is_polar": false, "nearest_neighbours_Å": {"Ti–Pt": 2.73, "Pt–Pt": 2.76, "V–Pt": 2.77}, "neighbours": {"Ti1 and Ti2": "12 Pt at 2.73 to 2.80 Å [cuboctahedron]", "V": "12 Pt (4 at 2.77 and 8 at 2.78 Å) [cuboctahedron]", "Pt1, Pt3 and Pt4": "8 Pt at 2.76 to 2.77 Å and 4 Ti at 2.77 to 2.80 Å [cuboctahedron]", "Pt2": "4 V at 2.77 Å and 8 Pt at 2.78 Å [cuboctahedron]", "Pt5": "2 Ti at 2.73 Å, 8 Pt (2 at 2.76, 4 at 2.77 and 2 at 2.78 Å) and 2 V at 2.78 Å [cuboctahedron]"}, "shortest_distances_of_other_pairs_Å": {"Ti–V": 3.88, "Ti–Ti": 3.92, "V–V": 3.92}, "lowest_mixture_of_other_formulas": [{"formula": "TiPt3", "space_group": "P-3m1", "share_of_atoms": 0.75, "formation_energy_eV_per_atom": -0.921, "structure_is_from": "the Materials Project"}, {"formula": "VPt3", "space_group": "Pm-3m", "share_of_atoms": 0.25, "formation_energy_eV_per_atom": -0.524, "structure_is_from": "the Materials Project"}], "energy_above_that_mixture_meV_per_atom": 0}, "notes_on_the_results": {"notes": ["The magnetic order is undecided, since the lowest states are too close to rank with confidence."]}, "run_times": {"relaxation_and_ground_state": ["The learned potential PET-OMat, first guess at the structure, which DFT may not use (16 atoms): 8 s on 4 vCPUs (AMD EPYC).", "Our DFT code, r²SCAN single point, 4 runs (16 atoms): from 19 s (243 k-points, light settings) to 67 s (200 k-points, spin-polarised, light settings) on 4 vCPUs (Intel Xeon), summing to 2.8 min.", "Our DFT code, r²SCAN single point, 11 runs (spin-polarised): from 16 s (16 atoms, 243 k-points, light settings) to 2.1 min (32 atoms, 576 k-points) on 16 vCPUs (Intel Xeon), summing to 9.7 min.", "Our DFT code, r²SCAN relaxation (16 atoms, 196 k-points, spin-polarised, 5 steps): 22 s on 16 vCPUs (Intel Xeon).", "Our DFT code, r²SCAN single point with band energies (16 atoms, 1,152 k-points, bands at 111 k-points, spin-polarised): 88 s on 16 vCPUs (Intel Xeon).", "Our DFT code, r²SCAN single point with density of states (16 atoms, 98 k-points, 784-point k-mesh for the density of states, spin-polarised): 36 s on 16 vCPUs (Intel Xeon).", "Our DFT code, r²SCAN+SOC single point with density of states (16 atoms, 98 k-points, 784-point k-mesh for the density of states): 94 s on 16 vCPUs (Intel Xeon).", "Together these used 3.8 vCPU-hours."]}}